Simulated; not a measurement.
{"formula": "Ba2Mg(BO3)2", "space_group": "R-3m", "property": "large polarons", "method": {"name": "r²SCAN, by Fröhlich's model and Feynman's solution of it, from the band masses, the Born charges and the vibrations at Γ", "program": "dft", "known_error": "In our tests on six simple semiconductors and halides, the electrons' coupling lay within 20% of the value that follows from measurements in five (listed by Devreese, arXiv:cond-mat/0004497) and was half of it in CuCl (whose measured phonon we took from memory), and holes, edges of d or f bands and compounds of Pb, Bi or Po weren't tested."}, "notes": ["Masses are in electron masses, at the polar phonons' energy from each band edge, and α is the Fröhlich coupling. The model leaves out short-range forces, which can trap a carrier whatever its α.", "Here k is in the reciprocal vectors of the cell that is given.", "The remaining notes are on the crystal's structure and ground state.", "The gap in r²SCAN is typically 20 to 30% too narrow, by our tests."], "structure": {"cell": {"a": 5.352, "c": 16.565}, "sites": [["Ba", "6c", 0, 0, 0.2238], ["Mg", "3a", 0, 0, 0], ["B", "6c", 0, 0, 0.4101], ["O", "18h", 0.1495, 0.8505, 0.5908]], "relaxed_in": "r²SCAN", "starting_structure": "a measured one from the Crystallography Open Database"}, "values": {"electron_frohlich_coupling": null, "electron_polaron_binding_meV": null, "electron_polaron_mass_m_e": null, "hole_frohlich_coupling": 4.74, "hole_polaron_binding_meV": 266, "hole_polaron_mass_m_e": 6.1, "mean_longitudinal_polar_phonon_meV": 54}, "ground_state": {"method": "r²SCAN", "program": "dft", "energy_above_hull_meV_per_atom": 0, "magnetic_order": "none"}, "notes_on_the_results": {"notes": ["ε∞ is 3.27 and ε₀ is 11.3, and 1/ε∞ − 1/ε₀, as a mean over directions, is 0.217. The longitudinal polar modes that screen most lie between 26 and 162 meV. One mean stands for them only roughly.", "Electrons, at a point near k = (0.14, 0.02, 0.01): the conductivity mass is 1.0, and α uses ⟨√m⟩² = 1.0. Summed over the polar modes, α is 3.61, and with a mean phonon of 55 meV the length √(ħ/2mω) is 8.1 Å. The polaron is bound by 210 meV, and its mass is 2.6. With the band's anisotropy, the coupling adds to the polaron's mass, to first order, as α = 4.21 would in a round band. By direction and band, the masses run from about 0.63 to 3.0 or more, so one mass stands for them only roughly. The band is no ellipsoid, and by a rough estimate its warping could change the polaron's mass by a tenth to a fifth. None of these numbers for the electrons counts as a value, since in r²SCAN another valley, or a flat stretch of the band, lies within 0.05 eV of their edge, and the model leaves that out.", "Holes, at Γ: the conductivity mass is 1.5, and α uses ⟨√m⟩² = 1.6. Summed over the polar modes, α is 4.74, and with a mean phonon of 52 meV the length √(ħ/2mω) is 6.7 Å. The polaron is bound by 266 meV, and its mass is 6.1. With the band's anisotropy, the coupling adds to the polaron's mass, to first order, as α = 5.35 would in a round band. By direction and band, the masses run from about 1.0 to 5.7 or more, so one mass stands for them only roughly. The band is no ellipsoid, and by a rough estimate its warping could change the polaron's mass by a tenth to a fifth.", "Each band within 0.12 eV of an edge is calculated out to 0.4 Å⁻¹ from it, and interpolated smoothly between the calculated directions. The conductivity mass is from the carriers' mean squared speed in those bands, by Boltzmann's weights. Their kT is set to two fifths of the phonons' energy, so that a parabolic band's current would be carried at that energy.", "For the coupling and the range of masses, a band is taken as a parabola in each direction, which understates α and the polaron's mass where it flattens further out. Where it doesn't reach the phonons' energy, the parabola is fitted where it comes nearest to that, and is rough. In the coupling, a split-off band counts by its Boltzmann factor at 300 K, or is left out if it's over 0.04 eV away and flat in some direction. A polaron's mass is the conductivity mass times the factor that Feynman's whole solution gives for the ellipsoid that best fits its band."]}, "run_times": {"this_property": ["r²SCAN DFPT Γ-point phonons, permittivity and Born charges with their ground state (11 atoms, 108 k-points): 22 s on one H100 GPU.", "r²SCAN single point with band energies (11 atoms, 108 k-points, bands at 393 k-points): 9 s on 16 vCPUs (AMD EPYC).", "r²SCAN single point with band energies, 4 runs (11 atoms, 108 k-points): from 2 s (bands at 1 k-point) to 4 s (bands at 56 k-points) on 4 vCPUs (AMD EPYC), summing to 10 s.", "Together these used 3.1 vCPU-minutes and 22 s of an H100."]}}